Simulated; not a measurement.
{"formula": "MgTe3O8", "space_group": "C2/c", "property": "spin–orbit splittings at the band edges", "method": {"name": "r²SCAN with spin–orbit coupling", "program": "dft", "known_error": "In our tests on 11 semiconductors with no atom heavier than tellurium, r²SCAN's split-off energies were typically 5% under the measured ones (in Carrier and Wei, arXiv:cond-mat/0403409), while its gaps are usually too narrow, and its spin splittings have had only one test against measurement (Sakano et al., arXiv:1205.3005)."}, "notes": ["The bands, and so the gap, were made self-consistent with spin–orbit coupling, with no atom moved.", "The crystal has an inversion, which with time reversal keeps every level twofold, so no band's spins are split.", "Coordinates of k are in the reciprocal axes of the conventional cell.", "The remaining notes are on the crystal's structure and ground state.", "The gap in r²SCAN is typically 20 to 30% too narrow, by our tests."], "caution": "The crystal's structure or ground state is in some doubt; see the notes after the results.", "structure": {"cell": {"a": 12.294, "b": 5.383, "c": 10.07, "beta": 116.57}, "sites": [["Mg", "4e", 0, 0.457, 0.25], ["Te", "4a", 0, 0, 0], ["Te", "8f", 0.2199, 0.0758, 0.8608], ["O", "8f", 0.0759, 0.229, 0.6632], ["O", "8f", 0.1048, 0.1154, 0.4115], ["O", "8f", 0.1049, 0.2504, 0.1252], ["O", "8f", 0.1767, 0.3977, 0.9093]], "relaxed_in": "r²SCAN", "starting_structure": "a guess, made by putting other elements into another crystal's structure, and relaxing or resizing it with learned potentials"}, "values": {"r²SCAN_gap_without_the_coupling_eV": 2.78, "r²SCAN_gap_with_the_coupling_eV": 2.74, "valence_top_at": "near k = (0.75, 0.32, −0.67)", "conduction_bottom_at": "zone-boundary point k = (1, 0, 0)", "valence_spin_splitting_meV": 0, "valence_spin_splitting_coefficient_α_eV_Å": 0, "conduction_spin_splitting_meV": 0, "conduction_spin_splitting_coefficient_α_eV_Å": 0}, "ground_state": {"method": "r²SCAN", "program": "dft", "energy_above_hull_meV_per_atom": 50, "magnetic_order": "none"}, "notes_on_the_results": {"notes": ["Without the coupling, neither edge is a threefold level that lies clear of the other bands, so no split-off energy is given.", "The remaining notes are on the crystal's structure and ground state.", "Learned potentials relaxed some other structures of this formula and put them higher, and DFT didn't calculate them, so one may still be lower."]}, "run_times": {"this_property": ["r²SCAN+SOC single point with band energies (24 atoms, 30 k-points, with a search for the band edges over many further k-points): 25 s on 16 vCPUs (AMD EPYC)."]}}